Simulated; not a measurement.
{"formula": "Ag2AlBSe4", "space_group": "I-4", "property": "Seebeck coefficient against doping and temperature", "of": {"carriers": "holes"}, "method": {"name": "Boltzmann equation at a constant relaxation time, on r²SCAN's bands with spin–orbit coupling", "program": "The DFT code and BoltzTraP2 26.3.1"}, "notes": ["BoltzTraP2 interpolated the bands from 299 k-points that symmetry leaves distinct, and misses further points near the edges by about 1 meV.", "Each mass is that of one parabolic band with as many holes and the same conductivity or Seebeck coefficient.", "The values without an axis are for grains of all orientations side by side.", "While one sign of carrier conducts, the coefficient depends on how the relaxation time changes with energy, and not on its length. The second set of values has scattering in proportion to the density of states, which in doped crystals missed measurements by more, nearly always falling short, and sometimes had the wrong sign.", "Doping only moves the Fermi level in the static crystal's bands, which is crude at 10²¹ per cm³. Phonon drag and polarons are left out, and whether the crystal can be so doped or so heated isn't calculated.", "The remaining notes are on the crystal's structure and ground state.", "r²SCAN puts Cu's and Ag's filled d levels too high, so such a compound's gap is typically 0.6 to 1.1 eV too narrow, and can close."], "caution": "Some of these results are doubtful; see the notes after them.", "structure": {"cell": {"a": 5.87, "c": 10.145}, "sites": [["Ag", "2a", 0, 0, 0], ["Ag", "2c", 0, 0.5, 0.25], ["Al", "2b", 0, 0, 0.5], ["B", "2d", 0, 0.5, 0.75], ["Se", "8g", 0.191, 0.2773, 0.635]], "relaxed_in": "r²SCAN", "starting_structure": "a calculated one from the Alexandria database"}, "values": {"net_doping_per_cm3": [1e+18, 1e+19, 1e+20, 1e+21], "seebeck_coefficient_microvolt_per_K": {"300 K": [630, 434, 249, 108], "600 K": [743, 545, 349, 166], "900 K": [784, 586, 388, 194]}, "seebeck_coefficient_with_scattering_by_density_of_states_microvolt_per_K": {"300 K": [516, 320, 144, 47], "600 K": [655, 457, 265, 117], "900 K": [729, 532, 337, 163]}, "seebeck_coefficient_by_axis_microvolt_per_K": {"a": {"300 K": [636, 439, 255, 112], "600 K": [748, 549, 353, 168], "900 K": [787, 588, 390, 194]}, "c": {"300 K": [611, 414, 227, 87], "600 K": [724, 526, 330, 154], "900 K": [774, 576, 379, 188]}}, "conductivity_over_relaxation_time_1e18_per_ohm_m_s": {"300 K": [0.029, 0.28, 2.7, 22], "600 K": [0.021, 0.21, 2.1, 19], "900 K": [0.018, 0.18, 1.8, 16]}, "conductivity_over_relaxation_time_by_axis_1e18_per_ohm_m_s": {"a": {"300 K": [0.033, 0.33, 3.2, 27], "600 K": [0.026, 0.26, 2.6, 23], "900 K": [0.022, 0.22, 2.2, 20]}, "c": {"300 K": [0.019, 0.19, 1.7, 11], "600 K": [0.012, 0.12, 1.1, 9.3], "900 K": [0.0091, 0.091, 0.9, 8.0]}}, "fermi_level_below_the_valence_band_top_eV": {"300 K": [-0.11, -0.05, 0.01, 0.1], "600 K": [-0.31, -0.19, -0.07, 0.07], "900 K": [-0.52, -0.34, -0.16, 0.03]}, "conductivity_mass_in_electron_masses": {"300 K": [0.99, 0.99, 1.0, 1.3], "600 K": [1.3, 1.3, 1.3, 1.5], "900 K": [1.6, 1.6, 1.6, 1.7]}, "seebeck_mass_in_electron_masses": {"300 K": [2.9, 2.9, 3.1, 3.9], "600 K": [3.5, 3.5, 3.5, 3.5], "900 K": [3.2, 3.2, 3.2, 3.0]}, "highest_power_factor_over_relaxation_time_1e10_W_per_m_K2_s": {"300 K": 26, "600 K": 51, "900 K": 61}, "doping_at_that_power_factor_per_cm3": {"300 K": 7e+20, "600 K": 1e+21, "900 K": 1e+21}, "seebeck_coefficient_at_that_power_factor_microvolt_per_K": {"300 K": 128, "600 K": 168, "900 K": 194}, "gap_of_these_bands_eV": 1.78}, "ground_state": {"method": "r²SCAN", "program": "dft", "energy_above_hull_meV_per_atom": 37, "magnetic_order": "none"}, "notes_on_the_results": {"notes": ["The bands have a gap of 1.78 eV, against a gap of 1.80 eV without spin–orbit coupling.", "Within 0.3 eV of their top, the valence bands have maxima at a point near k = (0.58, 0.03, 0) (4 valleys, in one spin–orbit branch), at a point near k = (0.58, 0.03, 0) (4 valleys, in one spin–orbit branch, 0.02 eV lower) and at Γ (one valley, 0.03 eV lower). Here k is in the reciprocal axes of the conventional cell. Valleys with a barrier of under 15 meV between them count as one. Where the coupling parts the spins, a valley that is named for a point may lie beside it.", "The highest power factor is sought among the dopings of 10¹⁷ to 10²¹ per cm³ that give the coefficient the carriers' own sign, and leave the Fermi level within 0.5 eV of the gap. At 900 K it is still rising at one of those limits."], "on_the_method": {"known_error": "In our only tests with gaps over 1 eV in r²SCAN, on three oxides and TiCoSb, whose gaps reach 2.2 eV, it fell short of all 14 measured coefficients, typically by a third."}}, "run_times": {"this_property": ["r²SCAN+SOC single point with band energies, 3 runs (8 atoms, 4×4×4 k-mesh): from 17 s (bands at 39 k-points) to 57 s (bands at 166 k-points) on 16 vCPUs (AMD EPYC), summing to 1.8 min.", "r²SCAN+SOC single point with band energies (8 atoms, 4×4×4 k-mesh, bands at 3 k-points): 22 s on 4 vCPUs (AMD EPYC).", "BoltzTraP2, band interpolation and Boltzmann transport (8 atoms, 12 bands, 299 irreducible k-points): 18 s on 4 vCPUs (AMD EPYC).", "BoltzTraP2, band interpolation and search for valleys (8 atoms, 12 bands, 299 irreducible k-points): 13 s on 4 vCPUs (AMD EPYC).", "Together these used 32 vCPU-minutes."]}}